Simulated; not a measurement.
{"material": "ErAs on GaN(000-1)", "family": "contacts to nitride semiconductors", "design": {"semiconductor": "GaN", "face": "(000-1)", "contact": "ErAs"}, "name": "ErAs on GaN(000-1)", "semiconductor": "GaN", "semiconductor_face": "(000-1)", "contact": "ErAs", "contact_structure": "rock salt", "contact_space_group": "Fm-3m", "spin": "none, so any magnetic order is left out", "terminating_element": null, "segregated_element": null, "method": "Periodic cells of alternating semiconductor and contact, each with two interfaces and its own orientation of the contact, which takes the strain. The learned potential PET-MAD chose each cell's endings and arrangement. Our DFT code then relaxed all but the semiconductor's middle in r²SCAN (PAW, 480 eV). A barrier joins r²SCAN's Fermi level to the bulk's HSE06 band edges through the electrostatic potential in that middle, with spin–orbit coupling in the valence edge. It is the named face's, and the interface energy is the mean of that face's and the opposite one's. The interface energy is against the bulk semiconductor and the strained contact, whose strain energy is the learned potential's, at the chemical potentials given, which are in the middle of any range that is left free, and against the pure element for any added atoms. That with no reservoir has each cell at the potentials that favour it least, of those that the two crystals allow. A relaxation has settled once its forces are under 0.12 eV/Å and the next step promises under 0.03 eV, or once they are under 0.35 eV/Å and two steps have gained under 0.03 eV.", "check_against_measurements": {"summary": "This method failed its comparison with measurements on such contacts. Against published electron barriers of 13 contacts on GaN and AlN, it was 1.16 eV off (root mean square), though studies of n-type and p-type layers differ by more than that among themselves. Within one study, the difference between two contacts was 1.00 eV off, which is worse than the 0.42 eV of predicting none. AlGaN₂, BN, most compounds and interface energies are unchecked. That comparison came before the search was made to favour stoichiometric faces, and a rerun of most of its cases was still worse than predicting none. The calculated gaps of GaN and AlN are 3.15 and 5.61 eV, against a measured 3.43 (Liu et al., MRS Proceedings) and 6.02 (Physical Review B 82, 075208, 2010). So these values are this method's, and aren't known to be a real contact's.", "properties": {}}, "known_limit": "Where our DFT code holds a lanthanide's 4f shell in the core, it uses pslibrary's PAW files with an added f projector. That projector was set by agreement with VASP, so a repeat in VASP isn't wholly independent.", "notes": ["with one cell, the barrier is that of the arrangement found, and another search could give a different one", "on this polar face the barrier is rough, as the potential's slope in the semiconductor's middle is followed in a straight line to the face", "arsenic's chemical potential is against its layers as r²SCAN relaxed them, which lie much further apart than in grey arsenic", "the 4f electrons of Er are held in the core, as for a trivalent atom", "every interface is clean and at 0 K; the search lets the outer 3 to 4 Å of each crystal mix, which for a reactive metal can take up most or all of the contact, as that may be only 11 Å thick", "the search is short and can miss the lowest arrangement, and the barriers have no image lowering or band bending", "the k-mesh is shifted to leave out the zone's centre, so states at a band's very edge aren't sampled; a negative barrier means that the Fermi level lies in the band, and its size is rough", "VASP supplied the band edges' small steps from the k-mesh to the true extrema, and the spin–orbit shift", "the learned potential was given Y in place of Er", "in choosing the cells, any more or less N than a stoichiometric face has was priced at whichever end of the semiconductor's range of chemical potentials favours it least", "the search could add or remove outer atoms, so the element that meets the contact needn't be the one that usually ends this face"], "electron_barrier_eV": 0.83, "hole_barrier_eV": 2.32, "hse06_band_gap_eV": 3.15, "interface_energy_J_per_m2": 1.62, "interface_energy_with_no_reservoir_J_per_m2": 2.72, "values_are": "means over the cells", "cells_without_a_result": 0, "barrier_standard_error_eV": 0.27, "barrier_standard_error_is": "from the 0.27 eV by which such a contact's cells usually scatter", "chemical_potentials_against_the_elements_eV": {"Ga": -0.65, "N": -0.65, "Er": -1.8, "As": -1.8}, "cells": [{"contact_face": "(111)", "contact_strains_percent": [3.8, 3.8], "area_angstrom2": 61.6, "formula": "As16Er20Ga61N63", "electron_barrier_eV": 0.83, "hole_barrier_eV": 2.32, "interface_energy_J_per_m2": 1.62, "rough_electron_barrier_at_the_opposite_face_eV": 0.1, "depth_of_the_deepest_atom_whose_bonding_differs_from_the_bulks_angstrom": 5.2, "k_mesh": [4, 4, 1], "largest_force_eV_per_angstrom": 0.085, "relaxation_settled": true, "thickest_mixed_layer_angstrom": 0.0, "contact_atoms": 36, "contact_atoms_over_3.6_angstrom_from_the_semiconductors": 22, "structure_from_the_learned_potential": {"lattice_angstrom": [[6.377, 5.523, 0.0], [-7.971, 2.761, 0.0], [1.184, -2.906, 38.478]], "species": ["As", "As", "As", "As", "Er", "Er", "Er", "Er", "N", "N", "N", "N", "N", "Ga", "N", "N", "Ga", "Ga", "Ga", "Ga", "Ga", "Ga", "Ga", "N", "N", "N", "N", "N", "N", "N", "Ga", "Ga", "Ga", "Ga", "Ga", "Ga", "Ga", "Ga", "Ga", "Ga", "Ga", "N", "N", "N", "N", "N", "N", "N", "Ga", "Ga", "Ga", "Ga", "Ga", "Ga", "Ga", "N", "N", "N", "N", "N", "N", "N", "Ga", "Ga", "Ga", "Ga", "Ga", "Ga", "Ga", "N", "N", "N", "N", "N", "N", "N", "Ga", "Ga", "Ga", "Ga", "Ga", "Ga", "Ga", "N", "N", "N", "N", "N", "N", "N", "Ga", "Ga", "Ga", "Ga", "Ga", "Ga", "Ga", "N", "N", "N", "N", "N", "N", "N", "Ga", "Ga", "Ga", "Ga", "Ga", "Ga", "Ga", "N", "N", "N", "N", "N", "N", "N", "Ga", "Ga", "Ga", "Ga", "Ga", "Ga", "Ga", "N", "N", "N", "N", "N", "N", "N", "Er", "Er", "Er", "Er", "As", "As", "As", "As", "Er", "Er", "Er", "Er", "As", "As", "As", "As", "Er", "Er", "Er", "Er", "As", "As", "As", "As", "Er", "Er", "Er", "Er"], "cartesian_positions_angstrom": [[-1.214, 5.57, -14.423], [2.776, 4.259, -14.444], [-0.31, 1.484, -14.263], [-4.304, 3.201, -13.771], [1.218, 6.172, -13.297], [5.13, 4.553, -12.889], [-1.572, 2.753, -11.922], [1.862, 2.453, -12.004], [3.589, 3.58, -11.261], [-1.341, 0.679, -11.158], [-1.434, 6.342, -10.947], [1.78, 6.306, -11.158], [0.212, 3.467, -10.752], [-4.598, 2.667, -10.927], [-3.041, 3.525, -10.214], [-6.147, 3.53, -10.253], [3.373, 5.378, -10.618], [0.184, 5.397, -10.512], [-2.996, 5.377, -10.525], [0.205, -0.122, -10.473], [0.214, 3.393, -8.679], [-3.031, 3.475, -8.227], [-6.12, 3.526, -8.237], [0.295, 5.348, -8.636], [3.457, 5.352, -8.738], [-2.989, 5.386, -7.596], [-1.402, 8.12, -7.638], [-4.605, 2.56, -7.533], [-1.376, 2.627, -7.667], [1.751, 2.652, -7.668], [3.38, 3.591, -8.001], [1.872, 6.068, -7.699], [-1.421, 0.761, -8.048], [-1.128, 6.137, -7.61], [-4.745, 2.736, -5.532], [-3.183, 5.486, -5.488], [-1.526, 2.746, -5.579], [-0.01, 5.56, -5.49], [0.018, -0.007, -5.498], [1.596, 2.755, -5.593], [3.073, 5.515, -5.555], [-6.357, 3.682, -4.943], [3.182, 3.646, -4.917], [-3.136, 3.65, -4.932], [-1.658, 6.467, -4.834], [-1.609, 0.904, -4.958], [0.028, 3.678, -4.922], [1.556, 6.482, -4.78], [-6.377, 3.682, -2.917], [3.188, 3.682, -2.917], [-3.188, 3.682, -2.917], [-1.594, 6.443, -2.917], [-1.594, 0.92, -2.917], [0.0, 3.682, -2.917], [1.594, 6.443, -2.917], [-4.783, 2.761, -2.277], [-3.188, 5.522, -2.277], [-1.594, 2.761, -2.277], [0.0, 5.522, -2.277], [0.0, 0.0, -2.277], [1.594, 2.761, -2.277], [3.188, 5.522, -2.277], [-4.783, 2.761, -0.32], [-3.188, 5.522, -0.32], [-1.594, 2.761, -0.32], [0.0, 5.522, -0.32], [0.0, 0.0, -0.32], [1.594, 2.761, -0.32], [3.188, 5.522, -0.32], [-6.377, 3.682, 0.32], [3.188, 3.682, 0.32], [-3.188, 3.682, 0.32], [-1.594, 6.443, 0.32], [-1.594, 0.92, 0.32], [0.0, 3.682, 0.32], [1.594, 6.443, 0.32], [-6.377, 3.682, 2.277], [3.188, 3.682, 2.277], [-3.188, 3.682, 2.277], [-1.594, 6.443, 2.277], [-1.594, 0.92, 2.277], [0.0, 3.682, 2.277], [1.594, 6.443, 2.277], [-4.783, 2.761, 2.917], [-3.188, 5.522, 2.917], [-1.594, 2.761, 2.917], [0.0, 5.522, 2.917], [0.0, 0.0, 2.917], [1.594, 2.761, 2.917], [3.188, 5.522, 2.917], [-4.788, 2.763, 4.866], [-3.191, 5.525, 4.864], [-1.591, 2.762, 4.864], [0.002, 5.529, 4.864], [0.003, 0.009, 4.866], [1.599, 2.76, 4.866], [3.189, 5.526, 4.862], [-6.377, 3.684, 5.532], [3.187, 3.688, 5.514], [-3.19, 3.679, 5.499], [-1.598, 6.45, 5.499], [-1.597, 0.92, 5.515], [0.006, 3.686, 5.5], [1.599, 6.445, 5.516], [0.024, 3.692, 7.436], [-3.195, 3.662, 7.435], [-1.61, 6.465, 7.436], [1.605, 6.451, 7.46], [-1.595, 0.913, 7.459], [3.179, 3.693, 7.458], [-6.377, 3.685, 7.492], [-1.572, 2.768, 8.059], [-0.013, 5.546, 8.063], [-3.199, 5.506, 8.06], [1.602, 2.775, 8.13], [-0.013, 0.005, 8.129], [-4.777, 2.754, 8.131], [3.188, 5.526, 8.151], [-1.485, 2.815, 9.964], [-0.093, 5.602, 9.969], [-3.204, 5.412, 9.964], [1.623, 2.795, 10.083], [-4.767, 2.728, 10.084], [6.336, 5.536, 10.084], [3.191, 5.528, 10.105], [-6.377, 3.685, 10.681], [-3.13, 3.609, 10.73], [0.042, 3.777, 10.725], [-1.695, 6.438, 10.727], [-1.6, 0.977, 10.816], [1.558, 6.42, 10.83], [3.232, 3.668, 10.828], [-3.171, 6.532, 12.553], [-2.491, 2.248, 12.542], [0.912, 4.981, 12.54], [-6.367, 3.659, 12.882], [-3.967, 4.196, 14.254], [-0.732, 6.836, 14.251], [-0.056, 2.721, 14.244], [3.205, 5.511, 14.258], [-4.746, 1.825, 15.94], [-0.796, 0.429, 15.94], [-1.583, 4.581, 15.908], [2.392, 3.224, 15.941], [-2.373, 2.287, 17.562], [-6.368, 3.668, 17.563], [0.801, 5.052, 17.55], [-3.182, 6.42, 17.55], [-0.79, 6.886, 19.202], [3.192, 5.492, 19.228], [-3.982, 4.133, 19.221], [0.024, 2.753, 19.22], [-4.768, 1.805, 20.867], [-0.815, 0.439, 20.869], [-1.592, 4.583, 20.865], [2.417, 3.233, 20.92], [-3.08, 6.438, 22.499], [0.744, 5.088, 22.493], [-6.409, 3.595, 22.483], [-2.399, 2.249, 22.526]]}, "structure_relaxed_in_r2scan": {"lattice_angstrom": [[6.377, 5.523, 0.0], [-7.971, 2.761, 0.0], [1.084, -2.887, 37.963]], "species": ["As", "As", "As", "As", "Er", "Er", "Er", "Er", "N", "N", "N", "N", "N", "Ga", "N", "N", "Ga", "Ga", "Ga", "Ga", "Ga", "Ga", "Ga", "N", "N", "N", "N", "N", "N", "N", "Ga", "Ga", "Ga", "Ga", "Ga", "Ga", "Ga", "Ga", "Ga", "Ga", "Ga", "N", "N", "N", "N", "N", "N", "N", "Ga", "Ga", "Ga", "Ga", "Ga", "Ga", "Ga", "N", "N", "N", "N", "N", "N", "N", "Ga", "Ga", "Ga", "Ga", "Ga", "Ga", "Ga", "N", "N", "N", "N", "N", "N", "N", "Ga", "Ga", "Ga", "Ga", "Ga", "Ga", "Ga", "N", "N", "N", "N", "N", "N", "N", "Ga", "Ga", "Ga", "Ga", "Ga", "Ga", "Ga", "N", "N", "N", "N", "N", "N", "N", "Ga", "Ga", "Ga", "Ga", "Ga", "Ga", "Ga", "N", "N", "N", "N", "N", "N", "N", "Ga", "Ga", "Ga", "Ga", "Ga", "Ga", "Ga", "N", "N", "N", "N", "N", "N", "N", "Er", "Er", "Er", "Er", "As", "As", "As", "As", "Er", "Er", "Er", "Er", "As", "As", "As", "As", "Er", "Er", "Er", "Er", "As", "As", "As", "As", "Er", "Er", "Er", "Er"], "cartesian_positions_angstrom": [[-1.143, 5.513, -14.202], [2.88, 4.212, -14.283], [-0.219, 1.448, -14.081], [-4.232, 3.18, -13.656], [1.332, 6.156, -13.268], [5.224, 4.553, -12.811], [-1.465, 2.741, -11.824], [1.936, 2.467, -11.923], [3.657, 3.572, -11.156], [-1.268, 0.719, -10.971], [-1.351, 6.356, -10.926], [1.856, 6.306, -11.156], [0.302, 3.453, -10.687], [-4.503, 2.696, -11.007], [-2.949, 3.52, -10.187], [-6.046, 3.538, -10.227], [3.424, 5.38, -10.589], [0.272, 5.399, -10.518], [-2.896, 5.371, -10.504], [0.31, -0.119, -10.446], [0.267, 3.427, -8.64], [-2.979, 3.482, -8.222], [-6.065, 3.532, -8.235], [0.364, 5.38, -8.633], [3.487, 5.359, -8.698], [-2.957, 5.386, -7.575], [-1.357, 8.152, -7.613], [-4.552, 2.574, -7.512], [-1.325, 2.63, -7.651], [1.799, 2.651, -7.643], [3.426, 3.576, -8.043], [1.934, 6.086, -7.695], [-1.335, 0.794, -8.193], [-1.067, 6.146, -7.589], [-4.735, 2.734, -5.525], [-3.162, 5.49, -5.493], [-1.512, 2.735, -5.586], [-0.043, 5.566, -5.492], [0.024, -0.011, -5.514], [1.608, 2.755, -5.59], [3.069, 5.522, -5.543], [-6.351, 3.681, -4.934], [3.193, 3.646, -4.911], [-3.125, 3.651, -4.922], [-1.675, 6.484, -4.799], [-1.603, 0.902, -4.947], [0.034, 3.674, -4.905], [1.54, 6.484, -4.776], [-6.377, 3.682, -2.917], [3.188, 3.682, -2.917], [-3.188, 3.682, -2.917], [-1.594, 6.443, -2.917], [-1.594, 0.92, -2.917], [0.0, 3.682, -2.917], [1.594, 6.443, -2.917], [-4.783, 2.761, -2.277], [-3.188, 5.522, -2.277], [-1.594, 2.761, -2.277], [0.0, 5.522, -2.277], [0.0, 0.0, -2.277], [1.594, 2.761, -2.277], [3.188, 5.522, -2.277], [-4.783, 2.761, -0.32], [-3.188, 5.522, -0.32], [-1.594, 2.761, -0.32], [0.0, 5.522, -0.32], [0.0, 0.0, -0.32], [1.594, 2.761, -0.32], [3.188, 5.522, -0.32], [-6.377, 3.682, 0.32], [3.188, 3.682, 0.32], [-3.188, 3.682, 0.32], [-1.594, 6.443, 0.32], [-1.594, 0.92, 0.32], [0.0, 3.682, 0.32], [1.594, 6.443, 0.32], [-6.377, 3.682, 2.277], [3.188, 3.682, 2.277], [-3.188, 3.682, 2.277], [-1.594, 6.443, 2.277], [-1.594, 0.92, 2.277], [0.0, 3.682, 2.277], [1.594, 6.443, 2.277], [-4.783, 2.761, 2.917], [-3.188, 5.522, 2.917], [-1.594, 2.761, 2.917], [0.0, 5.522, 2.917], [0.0, 0.0, 2.917], [1.594, 2.761, 2.917], [3.188, 5.522, 2.917], [-4.788, 2.76, 4.874], [-3.192, 5.522, 4.873], [-1.592, 2.758, 4.873], [0.002, 5.526, 4.873], [0.002, 0.006, 4.874], [1.598, 2.757, 4.874], [3.188, 5.522, 4.871], [-6.377, 3.682, 5.526], [3.186, 3.685, 5.509], [-3.19, 3.676, 5.494], [-1.598, 6.447, 5.494], [-1.596, 0.917, 5.509], [0.007, 3.684, 5.494], [1.598, 6.443, 5.51], [0.026, 3.688, 7.445], [-3.195, 3.657, 7.444], [-1.611, 6.461, 7.445], [1.605, 6.448, 7.47], [-1.595, 0.908, 7.469], [3.178, 3.688, 7.469], [-6.377, 3.681, 7.502], [-1.57, 2.764, 8.047], [-0.014, 5.542, 8.053], [-3.199, 5.5, 8.049], [1.601, 2.77, 8.124], [-0.01, 0.001, 8.121], [-4.778, 2.751, 8.122], [3.188, 5.522, 8.137], [-1.485, 2.809, 9.968], [-0.095, 5.595, 9.975], [-3.204, 5.404, 9.97], [1.619, 2.794, 10.108], [-4.762, 2.721, 10.106], [6.332, 5.526, 10.105], [3.19, 5.521, 10.124], [-6.377, 3.679, 10.686], [-3.119, 3.597, 10.707], [0.04, 3.782, 10.709], [-1.704, 6.428, 10.708], [-1.603, 0.984, 10.789], [1.549, 6.405, 10.802], [3.244, 3.659, 10.801], [-3.181, 6.504, 12.551], [-2.462, 2.248, 12.543], [0.885, 5.001, 12.545], [-6.371, 3.656, 12.878], [-3.96, 4.182, 14.146], [-0.742, 6.834, 14.156], [-0.047, 2.727, 14.148], [3.206, 5.506, 14.152], [-4.754, 1.82, 15.842], [-0.806, 0.428, 15.842], [-1.591, 4.576, 15.814], [2.384, 3.217, 15.842], [-2.377, 2.284, 17.401], [-6.365, 3.664, 17.401], [0.802, 5.042, 17.383], [-3.188, 6.415, 17.388], [-0.791, 6.88, 18.969], [3.188, 5.486, 19.006], [-3.982, 4.127, 19.002], [0.025, 2.75, 19.002], [-4.772, 1.799, 20.61], [-0.812, 0.429, 20.599], [-1.585, 4.571, 20.599], [2.416, 3.232, 20.692], [-3.052, 6.427, 22.147], [0.738, 5.089, 22.155], [-6.418, 3.573, 22.145], [-2.391, 2.251, 22.166]]}}], "notes_on_the_results": {"notes": ["the search could add or remove atoms at the chemical potentials given, as if from a reservoir, and the interface energy includes what that gained; had the two crystals been their only source, with pure elements left over, the same cells would give 2.72 J/m², or less if those elements reacted in turn"]}, "run_times": ["structure search with the learned potential PET-MAD, 2 runs (160 to 183 atoms): 779 to 908 s each on 16 vCPUs (AMD EPYC).", "r²SCAN relaxation in our DFT code (160 atoms): 1,065 s on 16 vCPUs (Intel Xeon).", "r²SCAN single point in our DFT code (160 atoms): 802 s on 16 vCPUs (AMD EPYC)."]}